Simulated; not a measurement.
{"formula": "CaAl2O4", "space_group": "P2_1/m", "property": "point defect", "of": {"defect": "Al on Ca's site"}, "method": {"name": "HSE06 supercell at one k-point, with the atoms held where r²SCAN left them after a search in PBEsol, and corrected for its size", "program": "VASP 6.6.1, with our DFT code for the band gap and the permittivities, and pydefect 0.10.1 for the correction", "known_error": "This sort of defect wasn't checked systematically, but donors' levels deeper than 0.1 eV were 0.3 eV from measured ones on average, and anion vacancies' 0.5 eV."}, "notes": ["Charges from +1 to −3 were calculated, in a supercell of 112 atoms whose images lie 11.0 Å apart. There, at one mean-value k-point, away from Γ, VASP relaxed 17 defect structures with PBEsol, and then, with r²SCAN, the best at each charge that the defect held. A relaxation stops, often at its first step in the second functional, once it is predicted to gain under 4 meV more in the first or 8 meV in the second, and that gain is counted. One that runs out of steps may have up to 50 meV left. The size correction (after Kumagai and Oba) uses a static permittivity of 8.9 to 10.4 by axis.", "The remaining notes are on the crystal's structure and ground state.", "The gap in r²SCAN is typically 20 to 30% too narrow, by our tests."], "caution": "Some of these results are doubtful; see the notes after them.", "structure": {"cell": {"a": 5.559, "b": 3.762, "c": 7.052, "beta": 101.4}, "sites": [["Ca", "2e", 0.2312, 0.25, 0.4282], ["Al", "2e", 0.3464, 0.25, 0.8712], ["Al", "2e", 0.8442, 0.25, 0.8877], ["O", "2e", 0.0424, 0.25, 0.6969], ["O", "2e", 0.1433, 0.25, 0.0746], ["O", "2e", 0.5568, 0.25, 0.6934], ["O", "2e", 0.6421, 0.25, 0.0715]], "relaxed_in": "r²SCAN", "starting_structure": "a calculated one from the Materials Project"}, "values": {"host_band_gap_eV": 6.88, "stable_charges": [1, 0, -1, -2], "transition_levels": [{"charges": "+1/0", "above_valence_band_eV": 4.87, "below_conduction_band_eV": 2.02}, {"charges": "0/-1", "above_valence_band_eV": 5.18, "below_conduction_band_eV": 1.7}, {"charges": "-1/-2", "above_valence_band_eV": 6.61, "below_conduction_band_eV": 0.27}]}, "ground_state": {"method": "r²SCAN", "program": "our DFT code", "energy_above_hull_meV_per_atom": 0, "magnetic_order": "none"}, "notes_on_the_results": {"notes": ["VASP then ran HSE06 on five of the defect's structures and on the perfect cell, with the atoms held. Those are the states that were stable in r²SCAN or might become so, and the hybrid hasn't tested any other charge. The valence-band top is the perfect cell's highest level, moved by r²SCAN's step from its k-point to the true top, and the gap of 6.9 eV is HSE06's by our DFT code.", "As the Fermi level rises through the gap, the defect's charge goes from +1 to 0, then −1, then −2. (+1/0) lies 4.87 eV above the valence-band top and 2.02 eV below the conduction-band bottom. (0/−1) lies 5.18 eV above the valence-band top and 1.70 eV below the conduction-band bottom. (−1/−2) lies 6.61 eV above the valence-band top and 0.27 eV below the conduction-band bottom.", "Counting from the valence-band top, the study from r²SCAN's energies, in the same gap, has (+1/0) at 4.89 eV; (0/−1) at 5.35 eV; (−1/−2) at 6.56 eV.", "At a charge of +1, it has 4 O at 1.85 to 1.91 Å, where Ca had 7 O at 2.33 to 2.47 Å, and lies 0.6 Å off the site, and one O atom has moved 0.7 Å towards the defect's site. At a charge of 0, with one unpaired electron and 52% of the atoms' spin on one Al, it has 4 O at 1.88 to 2.54 Å, where Ca had 7 O at 2.33 to 2.47 Å, and lies 0.7 Å off the site. At a charge of −1, it has 2 O at 1.96 Å, where Ca had 7 O at 2.33 to 2.47 Å, and lies 0.6 Å off the site. At a charge of −2, with one unpaired electron and 39% of the atoms' spin on one Al and one Ca, it has 2 O at 1.98 Å, where Ca had 7 O at 2.33 to 2.47 Å, and lies 0.7 Å off the site.", "That near the conduction-band bottom, and at so high a charge, (−1/−2) may not lie in the gap at all, given the error of the correction for the cell's size.", "This Al has its usual valence at a charge of +1, so at −2 the last electrons may be trapped on the host's atoms beside it. Places off the site weren't searched at a charge of +1, and so small an ion may lie lower at one. Only the nearest neighbours are listed, so longer bonds may be left out.", "In the study in r²SCAN, the last electron at a charge of −2 is bound hardly more deeply, if at all, than one that traps itself in the perfect crystal, which gains 0.47 eV with its self-interaction avoided. So it may belong or pass to the host, and that charge may not be stable. HSE06 often makes so wide a gap too narrow, by a few tenths of an eV or, in the widest, by over 2 eV, so levels may lie further from one edge or both than is given, and one just inside the true gap may be missed."]}, "run_times": {"this_property": ["Our DFT code, r²SCAN single point (14 atoms, 60 k-points): 4 s on 4 vCPUs (AMD EPYC).", "Our DFT code, HSE06 single point with band energies (14 atoms, 36 k-points, bands at 4 k-points): 27 s on 16 vCPUs (AMD EPYC).", "Our DFT code, r²SCAN single point with band energies (14 atoms, 128 k-points, bands at 4 k-points): 10 s on 4 vCPUs (AMD EPYC).", "Our DFT code, r²SCAN DFPT Γ-point phonons, permittivity and Born charges with their ground state (14 atoms, 60 k-points, further k-points of its own for the field's response): 17 s on 16 vCPUs (AMD EPYC).", "pydefect, finite-size charge corrections, 22 runs: 2 to 3 s each on 4 vCPUs (AMD EPYC), summing to 46 s.", "Its runs, timed or not, include those on the perfect crystal, and the semilocal search for the defect's structures."]}}